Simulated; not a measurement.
{"formula": "BaEuCu2Te2F2", "space_group": "P4mm", "property": "effective masses", "method": {"name": "r²SCAN without spin–orbit coupling or phonons, as the bare bands' conductivity masses, averaged over each edge's carriers at 300 K", "program": "The DFT code and BoltzTraP2 26.3.1", "known_error": "We have no test on magnets or on bands as narrow as its holes', whose masses depend strongly on the functional, and whose real carriers often hop as small polarons."}, "notes": ["A carrier's mass is the harmonic mean over directions.", "The distance to the next band is the least at one k-point, among the states within 0.1 eV of the edge.", "The moments are held in their order, which a real crystal may have lost at 300 K. Another order, even of nearly the same energy, can halve or double a heavy mass.", "Values are capped at 50 mₑ. A heavier mass is only rough, and the interpolation's noise can make it far too light.", "r²SCAN puts europium's filled 4f states too high, so the holes here may be theirs where a real crystal's aren't.", "The remaining notes are on the crystal's structure and ground state.", "r²SCAN can make the volume of a compound of divalent Eu 5% too small.", "r²SCAN puts europium's filled 4f states too high, so the real gap may be much wider than r²SCAN's.", "With spin–orbit coupling a gap in r²SCAN is usually too narrow, so it needn't be nearer the real one than the gap without.", "r²SCAN can choose the wrong magnetic order, or give one to a crystal that really has none."], "caution": "Some of these results are doubtful; see the notes after them.", "values": {"electron_mass_mₑ": 0.37, "electron_masses_by_direction_mₑ": {"in the ab plane": 0.27, "along c": 1.5}, "electron_density_of_states_mass_mₑ": 0.46, "effective_density_of_conduction_states_at_300_K_per_cm3": 8e+18, "distance_to_the_next_conduction_band_of_its_spin_eV": 0.51, "hole_mass_mₑ": "over 50", "hole_masses_by_direction_mₑ": {"in the ab plane": "over 50", "along c": "over 50"}, "hole_density_of_states_mass_mₑ": 46, "effective_density_of_valence_states_at_300_K_per_cm3": 7.9e+21, "distance_to_the_next_valence_band_of_its_spin_eV": 0.0}, "structure": {"cell": {"a": 4.31, "c": 9.307}, "sites": [["Ba", "1a", 0, 0, 0], ["Eu", "1b", 0.5, 0.5, 0.3079], ["Cu", "2c", 0.5, 0, 0.6419], ["Te", "1a", 0, 0, 0.4751], ["Te", "1b", 0.5, 0.5, 0.8103], ["F", "2c", 0.5, 0, 0.1651]], "relaxed_in": "r²SCAN", "starting_structure": "a calculated one from the Open Quantum Materials Database"}, "ground_state": {"method": "r²SCAN", "program": "dft", "energy_above_hull_meV_per_atom": 42, "magnetic_order": "antiferromagnetic", "kind_of_order_is_decided_in_this_method": false}, "notes_on_the_results": {"notes": ["Spin–orbit coupling, which is left out, takes much of r²SCAN's gap, so the real masses may be far from these, and even several times lighter.", "Holes: 170 mₑ in the ab plane and 620 along c, with a harmonic mean of 220. Their density-of-states mass, with all bands and valleys, is 46.4 mₑ. At the edge's own wavevector, the next band of its spin lies 0.01 eV lower. Among the states within 0.1 eV of the edge, that vertical distance falls to zero.", "HSE06 puts a band edge in another valley, so the masses may differ from these.", "The gap of these bands, 0.65 eV, is well under HSE06's, 2.09, so a light band's mass is probably too light.", "The magnetic cell is twice as large as the crystal's primitive cell. That folds the bands, so the next band can be the same one, brought from another wavevector.", "The remaining notes are on the crystal's structure and ground state.", "Going by its formulas, the lowest mixture of competing phases holds more trivalent Eu than the crystal does. r²SCAN binds that ion too weakly, and so puts the crystal too low against that mixture.", "The magnetic order is undecided, since the lowest states are too close to rank with confidence."]}, "run_times": {"this_property": ["r²SCAN single point with band energies, 6 runs (16 atoms, 108 k-points, spin-polarised): from 33 s (bands at 100 k-points) to 4.7 min (bands at 320 k-points) on 16 vCPUs, summing to 9.6 min.", "r²SCAN single point with band energies (16 atoms, 108 k-points, bands at 1 k-point, spin-polarised): 44 s on 4 vCPUs (AMD EPYC).", "BoltzTraP2, band interpolation and Boltzmann transport (16 atoms, 16 bands, 220 irreducible k-points): 11 s on 4 vCPUs (AMD EPYC).", "Together these used 2.6 vCPU-hours."]}}